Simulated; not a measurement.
{"formula": "GaP", "space_group": "F-43m", "property": "an insulator's quasiparticle gap, with spin–orbit coupling", "method": {"name": "G₀W₀ with spin–orbit coupling, starting from the crystal as relaxed in r²SCAN", "program": "dft", "run_in": "G₀W₀ with spin–orbit coupling", "as_run": ["G₀W₀ from r²SCAN, by the DFT code, on the structure that r²SCAN relaxed in the DFT code, with the screening's full dependence on frequency and without phonons. Each band edge is then moved as spin–orbit coupling moves it in r²SCAN."], "by_quantity": ["band gap, least direct gap: G₀W₀ from r²SCAN, plus r²SCAN's shift by spin–orbit coupling"], "in_general": "One step of many-body perturbation theory corrects the band edges, usually r²SCAN's. With elements beyond Ni, each then moves as spin–orbit coupling moves it in r²SCAN. Excitons and phonons are left out. On 23 heavy-atom crystals it missed measured gaps by 0.2 eV on average and 0.9 at worst, mostly too wide. Beyond those, CsF's was 0.8 too narrow. Copper's filled d levels make gaps about 1 eV too narrow, probably partly because our basis is incomplete. The DFT code calculates the quasiparticle levels, and r²SCAN's with and without the coupling. Our own scripts extrapolate the first in plane waves and k-points, interpolate them onto the crystal's denser bands, and add the coupling's effect.", "caveats": ["No parameter was fitted to measurement, but r²SCAN is G₀W₀'s usual start here because it came nearest to measured gaps in tests, which may have included this crystal."]}, "notes": ["G₀W₀ from r²SCAN, by the DFT code, on the structure that r²SCAN relaxed in the DFT code, with the screening's full dependence on frequency and without phonons. Each band edge is then moved as spin–orbit coupling moves it in r²SCAN."], "caution": "Some of these results are doubtful; see the notes after them.", "values": {"band_gap_by_G₀W₀_plus_r²SCAN's_shift_by_spin–orbit_coupling_in_eV": 2.39, "least_direct_gap_by_G₀W₀_plus_r²SCAN's_shift_by_spin–orbit_coupling_in_eV": 2.87, "excess_of_the_least_direct_gap_over_the_band_gap_by_G₀W₀_plus_r²SCAN's_shift_by_spin–orbit_coupling_in_eV": 0.48}, "structure": {"cell": {"a": 5.451}, "sites": [["Ga", "4a", 0, 0, 0], ["P", "4c", 0.25, 0.25, 0.25]], "relaxed_in": "r²SCAN", "starting_structure": "a measured one from the Crystallography Open Database"}, "notes_on_the_results": {"notes": ["Band gap in G₀W₀, with spin–orbit coupling: 2.39 eV, indirect, from Γ to a point near k = (0.91, 0, 0). The least direct gap is 2.87 eV, at Γ. Here k is in the reciprocal axes of the conventional cell. Without the coupling the band gap is 2.42 eV. The steps and the error that follow are of that gap.", "In r²SCAN, G₀W₀'s two edge states lie 1.86 eV apart. With bare exact exchange in place of r²SCAN's exchange and correlation they would lie 7.1 eV apart, so screening takes back 4.7 eV. The quasiparticles' weights Z are 0.78 at the top and 0.80 at the bottom.", "Convergence: 512 k-points, with the screening and the empty bands cut off at 100 eV, give an unconverged 2.24 eV. Extrapolating the mesh, from 128 and 512 points, changes that by +0.01 eV. Extrapolating the basis, by runs with harder PAW files and cutoffs of up to 600 eV on a coarser mesh, changes it by +0.16 eV. An edge lies between the mesh's points, where the correction is interpolated. The numerical error is about ±0.06 eV, mostly from the basis."], "on_the_method": {"caveats": ["An edge lies between the mesh's points, where the correction is interpolated. The numerical error is about ±0.06 eV, mostly from the basis."], "uncertainty_of_the_calculation": {"band gap": "0.06 eV"}}}, "run_times": {"this_calculation": ["G₀W₀@r²SCAN quasiparticle energies with their ground state, 7 runs (2 atoms): from 2 s (2×2×2 k-mesh, 101 bands, 100 eV screening cutoff) to 1.8 min (2×2×2 k-mesh, 1,365 bands, 600 eV screening cutoff) on 4 vCPUs (Intel Xeon), summing to 4.1 min.", "r²SCAN single point with band energies, 2 runs (2 atoms, 6×6×6 k-mesh): 1 s (bands at 25 k-points) and 1 s (bands at 2 k-points) on 4 vCPUs (Intel Xeon).", "r²SCAN+SOC single point with band energies (2 atoms, 6×6×6 k-mesh, with a search for the band edges over many further k-points): 7 s on 4 vCPUs (Intel Xeon).", "Together these used 17 vCPU-minutes."]}}